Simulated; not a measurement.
{"formula": "ScAl2F9", "space_group": "P-3m1", "property": "Bader charges", "method": {"name": "r²SCAN, with Bader's analysis of the density", "program": "our DFT code", "known_error": "In our tests on over 100 crystals, our DFT code's and VASP's mean charges of an element differed by 0.01 e in the median, and by about 0.3 e at most, in perchlorates, where our DFT code's match a calculation with all the electrons."}, "notes": ["Sites are numbered by element in the order of the structure's list, and are given only where an element's atoms differ by 0.05 e or more.", "A Bader charge is not an oxidation state: in a salt it's usually smaller, and in an alloy it also counts how the atoms share the space.", "Our own script averages the atoms' charges, and gives any maximum of the density on a bond between two like atoms of a non-metal or metalloid to those atoms.", "The remaining notes are on the crystal's structure and ground state.", "The gap of a halide in r²SCAN is typically 25 to 35% too narrow, by our tests."], "values": {"mean_charges_e": {"Sc": 2.3, "Al": 2.66, "F": -0.85}, "charges_of_unlike_sites_e": {"F1": -0.89, "F2": -0.83}, "mean_basin_volumes_Å3": {"Sc": 8.0, "Al": 3.0, "F": 14.9}}, "structure": {"cell": {"a": 5.269, "c": 6.531}, "sites": [["Sc", "1a", 0, 0, 0], ["Al", "2d", "1/3", "2/3", 0.3471], ["F", "3f", 0.5, 0, 0.5], ["F", "6i", 0.1749, 0.8251, 0.1843]], "relaxed_in": "r²SCAN", "starting_structure": "a calculated one, made by putting other elements into a structure from the Materials Project or the Crystallography Open Database and relaxing it with the learned potential PET-OMat"}, "ground_state": {"method": "r²SCAN", "program": "our DFT code", "energy_above_hull_meV_per_atom": 15, "magnetic_order": "none"}, "notes_on_the_results": {"notes": ["The basins leave out 6% of the cell, where the density is under 0.001 electrons per bohr³."]}, "run_times": {"this_property": ["Our DFT code, r²SCAN single point with Bader charges (12 atoms, 288 k-points): 14 s on 4 vCPUs (AMD EPYC)."]}}